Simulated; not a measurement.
{"formula": "PuH2Cl8", "space_group": "P-1", "property": "magnetic ground state among collinear orders", "method": {"name": "r²SCAN+rVV10", "program": "dft", "known_error": "On compounds of Ce, Yb and the actinides in our tests, it told rightly whether a magnet has a net moment or is an antiferromagnet in 29 of 41, and gave moments to 30 of 43 that have no magnetic order."}, "notes": ["The moments are spins alone, and a site's is that within a sphere whose radius is about 0.4 of its atom's shortest bond.", "A label such as Cl2 counts that element's sites, in the structure's order.", "The values with spin–orbit coupling rest on a further run, with no atom moved and the spins started along c. All the others leave it out. A small change in an actinide's spin doesn't show that the coupling matters little.", "A partly filled 5f shell has several states in r²SCAN, and a calculation can end in one that is up to 0.1 eV per atom above the lowest, with another gap and another ranking of the magnetic orders. An order of the 5f electrons can distort a crystal far more here than it really does: in our tests it strained a cubic one by 3.5%.", "The moments on plutonium are the spins alone, without the orbital moment, which opposes the spin and is usually as large or larger. The real moments on plutonium, and their order, may be quite different, or they may vanish.", "r²SCAN puts the filled 5f levels of plutonium too high and the empty ones too low, so the real gap may be much wider than r²SCAN's, as it was by 1.5 to 2 eV in our tests of three dioxides."], "caution": "Some of these results are doubtful; see the notes after them.", "structure": {"cell": {"a": 5.963, "b": 7.083, "c": 7.286, "alpha": 62.23, "beta": 89.83, "gamma": 89.18}, "sites": [["Pu", "1a", 0, 0, 0], ["H", "2i", 0.2838, 0.4918, 0.6532], ["Cl", "2i", 0.2348, 0.1497, 0.6827], ["Cl", "2i", 0.2355, 0.6772, 0.1541], ["Cl", "2i", 0.2402, 0.165, 0.1535], ["Cl", "2i", 0.2985, 0.6731, 0.6543]], "relaxed_in": "r²SCAN+rVV10", "starting_structure": "a calculated one from the Alexandria database"}, "values": {"magnetic_order": "ferromagnetic", "kind_of_order_is_decided_in_this_method": false, "net_moment_μB_per_formula_unit": 2.0, "magnetisation_T": 0.086, "site_moments_μB": {"Pu": 2.76, "Cl2": -0.14, "Cl3": -0.15, "Cl1": -0.11}, "with_spin_orbit": {"sizes_of_spin_moments_μB": {"Pu": 2.48, "Cl": {"from": 0.01, "to": 0.12}}, "net_spin_moment_μB_per_formula_unit": 1.91}, "without_it_on_the_same_k_points": {"sizes_of_spin_moments_μB": {"Pu": 2.76, "Cl": {"from": 0.01, "to": 0.15}}, "net_spin_moment_μB_per_formula_unit": 2.0}, "list_of_orders_from_another_structure_or_filling": [{"order": "spins opposed in all of the Pu–Pu pairs at 5.96 Å and half at 7.26 Å", "energy_meV_per_magnetic_atom": -1.1}, {"order": "spins opposed in none of the Pu–Pu pairs at 5.96 Å and half at 7.26 Å", "energy_meV_per_magnetic_atom": -1.0}, {"order": "parallel spins", "energy_meV_per_magnetic_atom": 0}, {"order": "spins opposed in all of the Pu–Pu pairs at 5.96 Å and all at 7.26 Å", "energy_meV_per_magnetic_atom": 1.0}]}, "ground_state": {"method": "r²SCAN+rVV10", "program": "dft", "energy_above_hull_meV_per_atom": 117}, "notes_on_the_results": {"notes": ["By their coarse meshes of k-points, the list's energies can be several meV off.", "The runs in the list of orders had another structure, spin state or filling of the orbitals than the ground state, so their energies don't measure the coupling of its spins.", "The crystal's relaxation began in space group C2/m with 11 atoms in the primitive cell, and didn't keep that symmetry.", "The magnetic order is undecided, since the lowest states are too close to rank with confidence. One of them has opposed spins and no net moment, and the values are for another.", "This is the lowest state found from 17 collinear starts. The list's distances and energies, per Pu, are from rougher runs with fewer k-points, on one structure from earlier in the search, far from the final one. With the two compared states relaxed and with the full k-points, the best other state lies 0.7 meV per Pu higher. The gap depends on the order: in r²SCAN+rVV10 and on the same k-points, another state, with opposed spins and no net moment, has a gap that is 0.19 eV wider. The list leaves out further states, from +22 up.", "Parallel spins gain 88 meV per Pu by a distortion that changes the crystal's symmetry, to which an opposed order led, and the comparison allows for that. Much of that gain may come from another filling of the f orbitals, and not from the atoms' moves."]}}